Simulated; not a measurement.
{"formula": "Ca2Al2Hf2O9", "space_group": "Pbcn", "property": "point defect", "of": {"defect": "Nb on Hf's site"}, "method": {"name": "HSE06 supercell at one k-point, with the atoms held where r²SCAN left them after a search in PBEsol, and corrected for its size", "program": "VASP 6.6.1, with our DFT code for the band gap and the permittivities, and pydefect 0.10.1 for the correction"}, "notes": ["Charges from +1 to −3 were calculated, in a supercell of 120 atoms whose images lie 10.6 Å apart. There, at one mean-value k-point, away from Γ, VASP relaxed 21 defect structures with PBEsol, and then, with r²SCAN, the best at each charge that the defect held. A relaxation stops, often at its first step in the second functional, once it is predicted to gain under 4 meV more in the first or 8 meV in the second, and that gain is counted. One that runs out of steps may have up to 50 meV left. The size correction (after Kumagai and Oba) uses a static permittivity of 10.1 to 13.8 by axis.", "Where Nb has a partly filled d or f shell, its levels are less sure, since its structures and spins come from semilocal functionals, and a hybrid too can misplace such a shell.", "Each charge's spin was chosen at a k-point that splits degenerate levels, and in PBEsol unless another came close there, so a higher one may be the true one. Only the nearest neighbours are listed, so longer bonds may be left out.", "The remaining notes are on the crystal's structure and ground state.", "The gap in r²SCAN is typically 20 to 30% too narrow, by our tests."], "caution": "Some of these results are doubtful; see the notes after them.", "structure": {"cell": {"a": 9.074, "b": 5.53, "c": 14.904}, "sites": [["Ca", "8d", 0.0643, 0.1392, 0.1442], ["Al", "8d", 0.1586, 0.3073, 0.528], ["Hf", "8d", 0.1537, 0.3587, 0.8326], ["O", "4c", 0, 0.4816, 0.25], ["O", "8d", 0.0125, 0.2318, 0.9266], ["O", "8d", 0.1636, 0.3108, 0.4095], ["O", "8d", 0.1645, 0.0309, 0.7724], ["O", "8d", 0.2279, 0.4227, 0.0723]], "relaxed_in": "r²SCAN", "starting_structure": "a guess, made by putting other elements into another crystal's structure, and relaxing or resizing it with learned potentials"}, "values": {"host_band_gap_eV": 6.84, "stable_charges": [1, 0, -1, -2], "transition_levels": [{"charges": "+1/0", "above_valence_band_eV": 4.09, "below_conduction_band_eV": 2.76}, {"charges": "0/-1", "above_valence_band_eV": 5.15, "below_conduction_band_eV": 1.7}, {"charges": "-1/-2", "above_valence_band_eV": 6.08, "below_conduction_band_eV": 0.76}]}, "ground_state": {"method": "r²SCAN", "program": "our DFT code", "energy_above_hull_meV_per_atom": 0, "magnetic_order": "none"}, "notes_on_the_results": {"notes": ["VASP then ran HSE06 on four of the defect's structures and on the perfect cell, with the atoms held. Those are the states that were stable in r²SCAN or might become so, with any other spin that lay lowest in PBEsol but that neither of the two could hold, and the hybrid hasn't tested any other charge. The valence-band top is the perfect cell's highest level, moved by r²SCAN's step from its k-point to the true top, and the gap of 6.8 eV is HSE06's by our DFT code. These values leave out spin–orbit coupling, which hardly changes the ground state's gap.", "As the Fermi level rises through the gap, the defect's charge goes from +1 to 0, then −1, then −2. (+1/0) lies 4.09 eV above the valence-band top and 2.76 eV below the conduction-band bottom. (0/−1) lies 5.15 eV above the valence-band top and 1.70 eV below the conduction-band bottom. (−1/−2) lies 6.08 eV above the valence-band top and 0.76 eV below the conduction-band bottom.", "Counting from the valence-band top, the study from r²SCAN's energies, in the same gap, has (+1/0) at 4.21 eV; (0/−1) at 5.18 eV; (−1/−2) at 6.01 eV.", "At a charge of +1, it has 6 O at 1.93 to 2.23 Å, where Hf had 6 O at 2.02 to 2.22 Å. At a charge of 0, with one unpaired electron and 89% of the atoms' spin on one Nb, it has 6 O at 1.99 to 2.24 Å, where Hf had 6 O at 2.02 to 2.22 Å. At a charge of −1, with two unpaired electrons and 92% of the atoms' spin on one Nb, it has 6 O at 2.09 to 2.28 Å, where Hf had 6 O at 2.02 to 2.22 Å. At a charge of −2, with three unpaired electrons and 90% of the atoms' spin on one Nb, it has 6 O at 2.23 to 2.31 Å, where Hf had 6 O at 2.02 to 2.22 Å.", "HSE06 often makes so wide a gap too narrow, by a few tenths of an eV or, in the widest, by over 2 eV, so levels may lie further from one edge or both than is given, and one just inside the true gap may be missed."], "on_the_method": {"known_error": "Twenty donors' levels were 0.13 eV from measured ones on average, but the eight deeper than 0.1 eV were 0.3 off and the worst 1.2."}}, "run_times": {"this_property": ["Our DFT code, HSE06 single point with band energies (60 atoms, 8 k-points, bands at 2 k-points): 2.5 min on 32 vCPUs (AMD EPYC).", "Our DFT code, r²SCAN single point with band energies (60 atoms, 30 k-points, bands at 4 k-points): 24 s on 16 vCPUs (Intel Xeon).", "Our DFT code, r²SCAN DFPT Γ-point phonons, permittivity and Born charges with their ground state (60 atoms, 12 k-points, further k-points of its own for the field's response): 6.5 min on 16 vCPUs (Intel Xeon).", "pydefect, finite-size charge corrections, 25 runs: 2 to 4 s each on 4 vCPUs, summing to 64 s.", "Its runs, timed or not, include those on the perfect crystal, and the semilocal search for the defect's structures."]}}